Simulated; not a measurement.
{"formula": "BiMgTeO6", "space_group": "P-31c", "property": "Seebeck coefficient against doping and temperature", "of": {"carriers": "electrons"}, "method": {"name": "Boltzmann equation at a constant relaxation time, on r²SCAN's bands with spin–orbit coupling", "program": "The DFT code and BoltzTraP2 26.3.1", "known_error": "In our tests on six undoped semimetals at 300 K, it had the wrong sign in four, and missed the measured coefficients by 9 to 177 μV/K. In later tests with the DFT code on ScAs and WSi₂, whose bands overlap by over 1 eV, it had the right signs, and missed their small coefficients by up to 7 μV/K. Our only test on a doped crystal whose bands overlap by over 0.1 eV in r²SCAN was Cu₃SbSe₄, which is really a semiconductor, and there it missed measured coefficients by up to 340 μV/K."}, "notes": ["BoltzTraP2 interpolated the bands from 684 k-points that symmetry leaves distinct, and misses further points near the edges by about 9 meV.", "Each mass is that of one parabolic band with as many electrons and the same conductivity or Seebeck coefficient. Those are of the electrons alone, and count the undoped crystal's own among them.", "The values without an axis are for grains of all orientations side by side.", "While one sign of carrier conducts, the coefficient depends on how the relaxation time changes with energy, and not on its length. The second set of values has scattering in proportion to the density of states, which in doped crystals missed measurements by more, nearly always falling short, and sometimes had the wrong sign. Among undoped semimetals it had the measured sign in CoSi, NbP, NbAs, TaAs and ScAs, but on r²SCAN's bands not in Fe₂VAl.", "Doping only moves the Fermi level in the static crystal's bands, which is crude at 10²¹ per cm³. Phonon drag and polarons are left out, and whether the crystal can be so doped or so heated isn't calculated.", "The remaining notes are on the crystal's structure and ground state.", "By the formula's charges, its Bi or Te has a partly filled s shell, so in the real crystal those ions may split into two valences and open a gap. In our tests BaBiO₃, SrBiO₃ and BiO₂ were metals with one Bi site, but had gaps in lower forms with two."], "caution": "Some of these results are doubtful; see the notes after them.", "values": {"net_doping_per_cm3": [1e+18, 1e+19, 1e+20, 1e+21], "seebeck_coefficient_microvolt_per_K": {"300 K": [3, 3, 0, -23], "600 K": [6, 6, 5, -3], "900 K": [11, 11, 11, 11]}, "seebeck_coefficient_with_scattering_by_density_of_states_microvolt_per_K": {"300 K": [2, 2, -1, -23], "600 K": [12, 12, 10, -2], "900 K": [25, 25, 24, 18]}, "seebeck_coefficient_by_axis_microvolt_per_K": {"a": {"300 K": [-3, -4, -8, -28], "600 K": [4, 4, 2, -7], "900 K": [10, 10, 10, 9]}, "c": {"300 K": [11, 11, 9, -15], "600 K": [10, 10, 9, 1], "900 K": [13, 13, 13, 13]}}, "conductivity_over_relaxation_time_1e18_per_ohm_m_s": {"300 K": [98, 98, 98, 110], "600 K": [110, 110, 110, 110], "900 K": [120, 120, 120, 110]}, "conductivity_over_relaxation_time_by_axis_1e18_per_ohm_m_s": {"a": {"300 K": [77, 77, 78, 92], "600 K": [92, 92, 92, 95], "900 K": [96, 96, 96, 95]}, "c": {"300 K": [140, 140, 140, 140], "600 K": [150, 150, 150, 150], "900 K": [160, 160, 160, 150]}}, "undoped_seebeck_coefficient_microvolt_per_K": {"300 K": 3, "600 K": 6, "900 K": 11}, "undoped_seebeck_coefficient_with_scattering_by_density_of_states_microvolt_per_K": {"300 K": 2, "600 K": 12, "900 K": 25}, "undoped_seebeck_coefficient_by_axis_microvolt_per_K": {"a": {"300 K": -3, "600 K": 4, "900 K": 10}, "c": {"300 K": 11, "600 K": 10, "900 K": 13}}, "undoped_conductivity_over_relaxation_time_1e18_per_ohm_m_s": {"300 K": 98, "600 K": 110, "900 K": 120}, "undoped_conductivity_over_relaxation_time_by_axis_1e18_per_ohm_m_s": {"a": {"300 K": 77, "600 K": 92, "900 K": 96}, "c": {"300 K": 140, "600 K": 150, "900 K": 160}}, "undoped_carriers_of_each_sign_per_cm3": {"300 K": 5e+20, "600 K": 8e+20, "900 K": 1.1e+21}, "fermi_level_above_the_conduction_band_bottom_eV": {"300 K": [0.25, 0.25, 0.25, 0.3], "600 K": [0.25, 0.25, 0.25, 0.3], "900 K": [0.24, 0.24, 0.25, 0.3]}, "conductivity_mass_in_electron_masses": {"300 K": [0.27, 0.27, 0.27, 0.34], "600 K": [0.38, 0.38, 0.39, 0.46], "900 K": [0.53, 0.53, 0.54, 0.62]}, "seebeck_mass_in_electron_masses": {"300 K": [2.2, 2.2, 2.3, 2.1], "600 K": [1.7, 1.7, 1.7, 1.5], "900 K": [1.3, 1.3, 1.3, 1.1]}, "highest_power_factor_over_relaxation_time_1e10_W_per_m_K2_s": {"300 K": 5.6, "600 K": 0.13}, "doping_at_that_power_factor_per_cm3": {"300 K": 1e+21, "600 K": 1e+21}, "seebeck_coefficient_at_that_power_factor_microvolt_per_K": {"300 K": -23, "600 K": -3}, "overlap_of_these_bands_eV": 0.29}, "structure": {"cell": {"a": 5.231, "c": 9.376}, "sites": [["Bi", "2b", 0, 0, 0], ["Mg", "2c", "1/3", "2/3", 0.25], ["Te", "2d", "2/3", "1/3", 0.25], ["O", "12i", 0.0186, 0.3667, 0.6368]], "relaxed_in": "r²SCAN", "starting_structure": "a calculated one from the Alexandria database"}, "ground_state": {"method": "r²SCAN", "program": "dft", "energy_above_hull_meV_per_atom": 57, "magnetic_order": "none"}, "notes_on_the_results": {"notes": ["The undoped crystal's own electrons and holes change the coefficient by 10 μV/K or more up to 10²¹ per cm³ at 300 K, up to 10²¹ at 600 K and up to 10²¹ at 900 K, and the second set's often at heavier doping and lower temperature too. Those values, of which some even have their sign reversed, hang on the overlap, and on giving electrons and holes the same relaxation time. r²SCAN can close a real gap. HSE06 gives these bands no gap.", "The bands have an overlap of 0.29 eV, against an overlap of 0.30 eV without spin–orbit coupling. A narrow gap or an overlap can change much with the method, and these results with it.", "Within 0.3 eV of their bottom, the conduction bands have minima at A (one valley), at L (3 valleys, 0.18 eV higher), at a point near k = (0.18, 0.18, 0.17) (6 valleys, 0.20 eV higher) and at a point near k = (0.6, −0.3, 0.17) (6 valleys, 0.27 eV higher). Here k is in the reciprocal axes of the conventional cell. Valleys with a barrier of under 15 meV between them count as one.", "If the real crystal has a gap, even HSE06 may leave it too narrow or closed, since the structure was relaxed without one, which can move the bonds that set it.", "The undoped values hang on the overlap, and the coefficient above all on the assumption that electrons and holes have the same relaxation time.", "The highest power factor is sought among the dopings of 10¹⁷ to 10²¹ per cm³ that give the coefficient the carriers' own sign, and leave the Fermi level within 0.5 eV of the overlap. At 300 and 600 K it is still rising at one of those limits. At 900 K there is no such doping. At 300 and 600 K its coefficient is under 100 μV/K in size, so the carriers' own conduction of heat would leave a poor thermoelectric."]}, "run_times": {"this_property": ["r²SCAN+SOC single point with band energies, 5 runs (18 atoms, 320 k-points): from 20 s (bands at 28 k-points) to 1.9 min (bands at 261 k-points) on 16 vCPUs, summing to 6.2 min.", "BoltzTraP2, band interpolation and Boltzmann transport (18 atoms, 8 bands, 684 irreducible k-points): 23 s on 4 vCPUs (AMD EPYC).", "BoltzTraP2, band interpolation and search for valleys (18 atoms, 8 bands, 684 irreducible k-points): 18 s on 4 vCPUs (AMD EPYC).", "Together these used 1.7 vCPU-hours."]}}